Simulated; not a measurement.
{"formula": "BaLaAgS3", "space_group": "Pnma", "property": "spin–orbit splittings at the band edges", "method": {"name": "r²SCAN with spin–orbit coupling", "program": "dft", "known_error": "In our tests on 11 semiconductors with no atom heavier than tellurium, r²SCAN's split-off energies were typically 5% under the measured ones (in Carrier and Wei, arXiv:cond-mat/0403409), while its gaps are usually too narrow, and its spin splittings have had only one test against measurement (Sakano et al., arXiv:1205.3005)."}, "notes": ["The bands, and so the gap, were made self-consistent with spin–orbit coupling, with no atom moved.", "The crystal has an inversion, which with time reversal keeps every level twofold, so no band's spins are split.", "The remaining notes are on the crystal's structure and ground state.", "r²SCAN+rVV10 puts Cu's and Ag's filled d levels too high, so such a compound's gap is typically 0.6 to 1.1 eV too narrow, and can close."], "caution": "The crystal's structure or ground state is in some doubt; see the notes after the results.", "values": {"r²SCAN_gap_without_the_coupling_eV": 2.17, "r²SCAN_gap_with_the_coupling_eV": 2.17, "valence_top_at": "Γ", "conduction_bottom_at": "Γ", "valence_spin_splitting_meV": 0, "valence_spin_splitting_coefficient_α_eV_Å": 0, "conduction_spin_splitting_meV": 0, "conduction_spin_splitting_coefficient_α_eV_Å": 0}, "structure": {"cell": {"a": 10.778, "b": 4.237, "c": 13.64}, "sites": [["Ag", "4c", 0.2388, 0.25, 0.2227], ["Ba", "4c", 0.2713, 0.25, 0.4978], ["La", "4c", 0.0109, 0.25, 0.7407], ["S", "4c", 0.0466, 0.25, 0.1171], ["S", "4c", 0.2568, 0.25, 0.8298], ["S", "4c", 0.4208, 0.25, 0.1067]], "relaxed_in": "r²SCAN+rVV10", "starting_structure": "a calculated one from the Open Quantum Materials Database"}, "ground_state": {"method": "r²SCAN+rVV10", "program": "dft", "energy_above_hull_meV_per_atom": 0, "magnetic_order": "none"}, "notes_on_the_results": {"notes": ["Without the coupling, neither edge is a threefold level that lies clear of the other bands, so no split-off energy is given.", "The remaining notes are on the crystal's structure and ground state.", "Learned potentials relaxed some other structures of this formula and put them higher, and DFT didn't calculate them, so one may still be lower."]}, "run_times": {"this_property": ["r²SCAN single point (24 atoms, 20 k-points): 13 s on 4 vCPUs (AMD EPYC).", "r²SCAN single point (24 atoms, 72 k-points): 14 s on 16 vCPUs (AMD EPYC).", "r²SCAN single point with band energies (24 atoms, 20 k-points, bands at 45 k-points): 21 s on 16 vCPUs (AMD EPYC).", "r²SCAN single point with band energies (24 atoms, 20 k-points, bands at 4 k-points): 22 s on 4 vCPUs (AMD EPYC).", "r²SCAN+SOC single point with band energies (24 atoms, 20 k-points, with a search for the band edges over many further k-points): 31 s on 16 vCPUs (AMD EPYC).", "Together these used 20 vCPU-minutes."]}}